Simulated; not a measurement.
{"formula": "LaCm3O4Br4", "space_group": "Amm2", "property": "refractive index and optical absorption", "method": {"name": "r²SCAN+rVV10 by independent particles, moved to HSE06's gap, without excitons, local fields, phonons or spin–orbit coupling", "program": "dft", "known_error": "We have no test on magnets, and in our tests on 54 other crystals with direct gaps over 1.2 eV, it missed the refractive index measured below the gap by 3% on average."}, "notes": ["Spin–orbit coupling, which is left out, narrows the band gap by an estimated 0.38 eV, and may move the onsets by as much.", "The onsets share the error of HSE06's gap. We have no test on such magnets, and in our tests on four magnetic dioxides of actinides HSE06 missed the measured gap by 0.3 eV on average.", "The remaining notes are on the crystal's structure and ground state.", "Nearly all the compounds of Cm from which the hull is built are copies of like elements' compounds, so a missing competing phase is likelier than usual.", "The gap in r²SCAN+rVV10 is typically 20 to 30% too narrow, by our tests.", "With spin–orbit coupling a gap in r²SCAN+rVV10 is usually too narrow, so it needn't be nearer the real one than the gap without.", "r²SCAN+rVV10 can choose the wrong magnetic order, or give one to a crystal that really has none."], "caution": "The crystal's structure or ground state is in some doubt; see the notes after the results.", "structure": {"cell": {"a": 4.005, "b": 8.007, "c": 15.324}, "sites": [["La", "2a", 0, 0, 0], ["Cm", "2a", 0, 0, 0.4928], ["Cm", "4e", 0.5, 0.2491, 0.84], ["O", "2b", 0.5, 0, 0.4157], ["O", "2b", 0.5, 0, 0.918], ["O", "4d", 0, 0.2472, 0.4166], ["Br", "2a", 0, 0, 0.2386], ["Br", "2a", 0, 0, 0.7429], ["Br", "4e", 0.5, 0.2405, 0.5957]], "relaxed_in": "r²SCAN+rVV10", "starting_structure": "a guess, made by putting other elements into another crystal's structure, with its cell estimated from like compounds, by learned potentials and a fit to DFT's volumes"}, "values": {"refractive_index_at_long_wavelengths": 2.08, "electronic_permittivity": 4.33, "refractive_index_at_589_nm": 2.12, "refractive_index_at_589_nm_by_polarisation": {"along a": 2.14, "along b": 2.14, "along c": 2.08}, "birefringence_at_long_wavelengths": 0.059, "birefringence_at_589_nm": 0.062, "abbe_number": 38, "onset_of_direct_absorption_at_1_per_μm_eV": 5.47, "onset_above_band_gap_eV": 0.09, "onset_of_direct_absorption_at_10_per_μm_eV": 5.69, "direct_absorption_at_589_nm_per_μm": 0, "efficiency_of_an_ideal_solar_cell_0.5_μm_thick_by_direct_absorption_percent": 0.0}, "ground_state": {"method": "r²SCAN+rVV10", "program": "dft", "energy_above_hull_meV_per_atom": 4, "magnetic_order": "antiferromagnetic"}, "notes_on_the_results": {"notes": ["Every transition is moved up by 1.38 eV, which makes the least direct gap 5.38 eV, as in HSE06. That is also its band gap.", "The transition across r²SCAN+rVV10's least direct gap is weak: its Kane energy 2|p|²/m is 0.03 eV, as a mean over polarisations (0.00 along a, 0.10 along b and 0.00 along c). The first transition at that point whose mean Kane energy is 1 eV or more lies 1.22 eV higher.", "Some polarisation reaches 1 per μm at 5.44 eV, and at 5.54 eV all of them do, a spread of 0.10 eV. By axis, it is first reached at 5.51 eV along a, 5.44 eV along b and 5.54 eV along c.", "Up to 12 eV, the mean ε₂, smoothed by 0.1 eV, has peaks of 2.6 at 6.0 eV and 6.6 at 9.5 eV.", "In a magnet one shift for all transitions is crude, and those within an ion's own shell, which colour many such crystals, are missing. If p, d or f levels of Cm form a band edge, spin–orbit coupling mixes them, which can brighten a weak or forbidden transition, though not one that parity forbids, and can shrink the spread between polarisations. r²SCAN+rVV10 misplaces the f levels of La and Cm, so the transitions from or to them are unreliable.", "The remaining notes are on the crystal's structure and ground state.", "The crystal's strongest bonds, judged by their lengths, formed layers before its relaxation, and now form a three-dimensional network."]}, "run_times": {"this_property": ["HSE06 single point with band energies (24 atoms, 18 k-points, bands at 8 k-points, spin-polarised): 8.6 min on 16 vCPUs (AMD EPYC).", "r²SCAN+rVV10 single point with independent-particle optics, 2 runs (24 atoms, 120 k-points, spin-polarised): 2.1 min (1 k-point for the optics, 146 empty bands) and 36 min (190 empty bands, k·p interpolation between the k-points) on 16 vCPUs (AMD EPYC).", "Together these used 12 vCPU-hours."]}}